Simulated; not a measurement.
{"series": "Wet etching by acetic acid, with 3 further water molecules: Si–N(SiH₃)₂, with NH₂ or F on the centre", "what_changes": "the number of F groups on the centre", "about": "These values are gathered from the members' own records, and the series may have further members that aren't given here. A pair of members is compared in the methods that have both. The methods disagree on it if two put it in opposite orders, each by more than any stated margin, and it's otherwise too close to tell if one is within that margin. Signs are counted likewise. A percentage is null where the mean size is within the margin. Agreement between methods doesn't show that they're right.", "quantities": [{"quantity": "the free energy of the whole reaction with the neutral reagent, between separate molecules with no explicit water at 25 °C, in kJ/mol", "methods_and_checks": ["Each cluster is a free molecule, whose name gives the bond that breaks after a dash, or as atoms 1 and 2 of its SMILES, and one step's rate isn't a film's etch rate. The functionals' values are def2-TZVPD single points by PySCF 2.15.1, in SMD water unless another continuum is named, on B3LYP-D4's structures, which a learned potential proposed, and with B3LYP-D4's vibrations. Any CCSD(T) is Psi4 1.11's DLPNO, with MP2's correction to the basis limit and ωB97M-V's solvation. The separate reactants are the cluster alone, and the etchant with its waters, each at 1 mol/L but for water, which is pure.", "Against eight measured equilibria, ωB97M-V's net reactions are 28 kJ/mol (109%) too favourable for the four in which HF replaces a borate's OH, and 6 (47%) off on average for the rest."], "members": [{"member": "Si(NH₂)₃–N(SiH₃)₂", "ωB97M-V": -26.9, "PBE0-D3(BJ)": -22.2, "r²SCAN-D4": -28.8, "LC-ωPBE-D3(BJ)": -21.5, "CCSD(T)": -26.0, "ωB97M-V in C-PCM": -28.6}, {"member": "SiF₃–N(SiH₃)₂", "ωB97M-V": 1.6, "PBE0-D3(BJ)": 5.4, "r²SCAN-D4": -1.6, "LC-ωPBE-D3(BJ)": 8.2, "CCSD(T)": -0.8, "ωB97M-V in C-PCM": -2.3}], "agreement": {"margin": 4.0, "all methods": {"on_each_member's_sign": {"agree": 1, "disagree": 0, "too_close_to_tell": 1}, "on_each_pair's_order": {"agree": 1, "disagree": 0}}, "PBE0-D3(BJ) against ωB97M-V": {"on_each_member's_sign": {"agree": 1, "disagree": 0, "too_close_to_tell": 1}, "on_each_pair's_order": {"agree": 1, "disagree": 0}, "mean_difference": 4.25, "mean_absolute_difference_as_percent_of_the_mean_size": 29.8, "mean_absolute_difference_in_changes_between_members_as_percent_of_their_mean_size": 3.2}, "r²SCAN-D4 against ωB97M-V": {"on_each_member's_sign": {"agree": 1, "disagree": 0, "too_close_to_tell": 1}, "on_each_pair's_order": {"agree": 1, "disagree": 0}, "mean_difference": -2.55, "mean_absolute_difference_as_percent_of_the_mean_size": 17.9, "mean_absolute_difference_in_changes_between_members_as_percent_of_their_mean_size": 4.6}, "LC-ωPBE-D3(BJ) against ωB97M-V": {"on_each_member's_sign": {"agree": 1, "disagree": 0, "too_close_to_tell": 1}, "on_each_pair's_order": {"agree": 1, "disagree": 0}, "mean_difference": 6.0, "mean_absolute_difference_as_percent_of_the_mean_size": 42.1, "mean_absolute_difference_in_changes_between_members_as_percent_of_their_mean_size": 4.2}, "CCSD(T) against ωB97M-V": {"on_each_member's_sign": {"agree": 1, "disagree": 0, "too_close_to_tell": 1}, "on_each_pair's_order": {"agree": 1, "disagree": 0}, "mean_difference": -0.75, "mean_absolute_difference_as_percent_of_the_mean_size": 11.6, "mean_absolute_difference_in_changes_between_members_as_percent_of_their_mean_size": 11.6}, "ωB97M-V in C-PCM against ωB97M-V": {"on_each_member's_sign": {"agree": 1, "disagree": 0, "too_close_to_tell": 1}, "on_each_pair's_order": {"agree": 1, "disagree": 0}, "mean_difference": -2.8, "mean_absolute_difference_as_percent_of_the_mean_size": 19.6, "mean_absolute_difference_in_changes_between_members_as_percent_of_their_mean_size": 7.7}}}]}